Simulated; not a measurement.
{"formula": "Ba3Ir", "space_group": "P6_3/mcm", "property": "plasma frequency and Fermi velocity", "method": {"name": "r²SCAN+rVV10", "program": "The DFT code and BoltzTraP2 26.3.1", "known_error": "In our tests on 28 metals, its plasma frequencies missed the measured ones by 13% in the median and were mostly too high, most of all in the magnets Fe and FeSn, at 1.7 and 2.6 times the measured."}, "notes": ["BoltzTraP2 interpolated the bands from 60 irreducible k-points. The sums over the Fermi surface are at 300 K, without spin–orbit coupling. The plasma frequency is Drude's, unscreened. All electrons are taken to have one mean free path λ, which isn't calculated. Correlations that make electrons heavier are left out.", "These are the figures of the magnetic order that is given, and can change much with that order."], "caution": "The crystal's structure or ground state is in some doubt; see the notes after the results.", "structure": {"cell": {"a": 7.732, "c": 7.557}, "sites": [["Ba", "6g", 0.3048, 0, 0.25], ["Ir", "2b", 0, 0, 0]], "relaxed_in": "r²SCAN+rVV10", "starting_structure": "a calculated one from the Alexandria database"}, "values": {"plasma_frequency_eV": 2.28, "rms_fermi_velocity_1e5_m_per_s": 3.75, "resistivity_times_mean_free_path_1e-16_ohm_m2": 36.3, "lowest_plasma_frequency_eV": 2.17, "highest_plasma_frequency_eV": 2.49, "resistivity_times_mean_free_path_along_best_axis_1e-16_ohm_m2": 31.4, "resistivity_times_mean_free_path_along_worst_axis_1e-16_ohm_m2": 39.5, "spin_polarisation_of_current_percent": -2}, "ground_state": {"method": "r²SCAN+rVV10", "program": "dft", "energy_above_hull_meV_per_atom": 48, "magnetic_order": "ferromagnetic", "kind_of_order_is_decided_in_this_method": false}, "notes_on_the_results": {"notes": ["The plasma frequency is 2.17 eV in the ab plane and 2.49 along c, with a root mean square of 2.28.", "The resistivity times λ is 39.5 × 10⁻¹⁶ Ω m² in the ab plane and 31.4 along c, with a harmonic mean of 36.3.", "The mean plasma frequency is 1.59 eV for the majority spin and 1.63 eV for the minority spin, which add in squares. In these sums the two spins have 0.34 and 0.36 states per eV and atom, with root-mean-square velocities of 3.76 and 3.73 × 10⁵ m/s. With one relaxation time, the current's spin polarisation is 2%, in favour of the minority spin.", "The remaining notes are on the crystal's structure and ground state.", "The magnetic order is undecided, since no order with opposed spins was tried. DFT often gives a metal weak moments that the real one lacks, so this one's may not be real.", "The moments vanish in a run with spin–orbit coupling, so the magnetic order that is given may exist only without it."]}, "run_times": {"this_property": ["r²SCAN+rVV10 single point with band energies, 3 runs (8 atoms, 7×7×7 k-mesh, spin-polarised): from 27 s (bands at 60 k-points) to 56 s (bands at 320 k-points) on 16 vCPUs (AMD EPYC), summing to 1.9 min.", "BoltzTraP2, band interpolation and Boltzmann transport, 2 runs (8 atoms): 3 s (10 bands, 60 irreducible k-points) and 4 s (11 bands, 28 irreducible k-points) on 4 vCPUs (AMD EPYC).", "Together these used 31 vCPU-minutes."]}}